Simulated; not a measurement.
{"formula": "Rb3BaZn2F9", "space_group": "P-3m1", "property": "Bader charges", "method": {"name": "r²SCAN, with Bader's analysis of the density", "program": "our DFT code", "known_error": "In our tests on over 100 crystals, our DFT code's and VASP's mean charges of an element differed by 0.01 e in the median, and by about 0.3 e at most, in perchlorates, where our DFT code's match a calculation with all the electrons."}, "notes": ["A Bader charge is not an oxidation state: in a salt it's usually smaller, and in an alloy it also counts how the atoms share the space.", "Our own script averages the atoms' charges, and gives any maximum of the density on a bond between two like atoms of a non-metal or metalloid to those atoms.", "The remaining notes are on the crystal's structure and ground state.", "The gap of a halide in r²SCAN is typically 25 to 35% too narrow, by our tests."], "structure": {"cell": {"a": 6.026, "c": 8.152}, "sites": [["Rb", "1a", 0, 0, 0], ["Rb", "2d", "1/3", "2/3", 0.2732], ["Ba", "1b", 0, 0, 0.5], ["Zn", "2d", "1/3", "2/3", 0.8532], ["F", "3e", 0.5, 0, 0], ["F", "6i", 0.1768, 0.8232, 0.7119]], "relaxed_in": "r²SCAN", "starting_structure": "a calculated one from the Alexandria database"}, "values": {"mean_charges_e": {"Rb": 0.9, "Ba": 1.69, "Zn": 1.5, "F": -0.82}, "mean_basin_volumes_Å3": {"Rb": 24.9, "Ba": 24.8, "Zn": 8.7, "F": 15.3}}, "ground_state": {"method": "r²SCAN", "program": "our DFT code", "energy_above_hull_meV_per_atom": 60, "magnetic_order": "none"}, "run_times": {"this_property": ["Our DFT code, r²SCAN single point with Bader charges (15 atoms, 144 k-points): 11 s on 4 vCPUs (Intel Xeon)."]}}